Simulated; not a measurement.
{"formula": "PbGaF5", "space_group": "C2/c", "property": "band gap", "method": {"name": "HSE06, without phonons or spin–orbit coupling, but for the values that name the coupling", "program": "dft", "known_error": "In our tests on ten halides of Tl or Pb, HSE06 without spin–orbit coupling missed the measured gap by 0.3 eV on average, either way."}, "notes": ["HSE06's band edges were sought on its k-mesh, at points where the ground state's bands lie at or near their edges, and where its own levels pointed to a narrower gap. So a place that symmetry doesn't fix is usually taken from those bands, and is only rough.", "The change that spin–orbit coupling makes to the gap is from HSE06 made self-consistent with it.", "In our tests on five halides of Tl or Pb, HSE06's gap with the coupling was 0.4 to 1.0 eV narrower than the measured one.", "Coordinates of k are in the reciprocal axes of the conventional cell."], "caution": "The crystal's structure or ground state is in some doubt; see the notes after the results.", "structure": {"cell": {"a": 8.624, "b": 6.768, "c": 7.726, "beta": 109.41}, "sites": [["Pb", "4e", 0, 0.4661, 0.25], ["Ga", "4a", 0, 0, 0], ["F", "4e", 0, 0.0567, 0.25], ["F", "8f", -0.0427, 0.2737, 0.9457], ["F", "8f", 0.2216, -0.0515, 0.5766]], "relaxed_in": "r²SCAN", "starting_structure": "a calculated one from the Alexandria database"}, "values": {"band_gap_eV": 6.26, "gap_type": "indirect", "valence_top_at": "near k = (0.58, 0, −0.27)", "conduction_bottom_at": "zone-boundary point k = (0.5, 0.5, 0)", "least_direct_gap_eV": 6.35, "least_direct_gap_at": "zone-boundary point k = (0.5, 0.5, 0)", "band_gap_with_spin_orbit_eV": 5.9, "least_direct_gap_with_spin_orbit_eV": 6.0}, "ground_state": {"method": "r²SCAN", "program": "dft", "energy_above_hull_meV_per_atom": 37, "band_gap_eV": 5.33, "band_gap_with_spin_orbit_eV": 4.97, "magnetic_order": "none"}, "notes_on_the_results": {"notes": ["The remaining notes are on the crystal's structure and ground state.", "The crystal's relaxation moved far from the starting structure.", "The crystal lies 37 meV per atom above another structure of this formula, one built by analogy with a form of BaGaF₅, in space group P2_12_12_1."]}, "run_times": {"this_property": ["HSE06 single point with band energies, 2 runs (14 atoms): 12 s (18 k-points, bands at 2 k-points) and 20 s (30 k-points, bands at 6 k-points) on 16 vCPUs (Intel Xeon).", "HSE06+SOC single point with band energies (14 atoms, 18 k-points, bands at 2 k-points): 70 s on 16 vCPUs (Intel Xeon).", "Together these used 27 vCPU-minutes."]}}